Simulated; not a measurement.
{"formula": "CeIr2", "space_group": "Fd-3m", "property": "thermal expansion", "method": {"name": "harmonic phonons by finite displacements in r²SCAN", "program": "Our DFT code for the forces and phonopy 4.13 for the interpolation, with our own scripts for the force constants and sums", "known_error": "In our tests of r²SCAN, 11 of 136 crystals with a measured structure had an imaginary mode, and in 7 crystals whose lowest mode was at 20i to 73i cm⁻¹, VASP's lay within 9 cm⁻¹ of it."}, "notes": ["The electrons are smeared by 0.15 eV, which weakens any anomaly that comes from the Fermi surface.", "The k-points can move a metal's low modes far: in our tests a denser mesh raised one by half in one metal, and made a large imaginary one real in another.", "The spectrum is that of this magnetic state, and weak moments that the real metal lacks could hide an instability.", "The values leave out spin–orbit coupling.", "The remaining notes are on the crystal's structure and ground state.", "r²SCAN leaves the 4f electron of trivalent Ce at the Fermi level, which can make an insulator a metal. A partly filled 4f shell has several states in r²SCAN, and a calculation can end in one that is up to 0.1 eV per atom above the lowest."], "caution": "Some of these results are doubtful; see the notes after them.", "structure": {"origin_choice": 2, "cell": {"a": 7.584}, "sites": [["Ce", "8a", 0.125, 0.125, 0.125], ["Ir", "16d", 0.5, 0.5, 0.5]], "relaxed_in": "r²SCAN", "starting_structure": "a calculated one from the Materials Project"}, "values": {"mean_linear_expansion_at_300_K_1e-6_per_K": null}, "ground_state": {"method": "r²SCAN", "program": "our DFT code", "energy_above_hull_meV_per_atom": 0, "magnetic_order": "ferromagnetic", "kind_of_order_is_decided_in_this_method": false}, "notes_on_the_results": {"notes": ["No expansion was calculated, since the quasi-harmonic approximation needs every phonon to be real.", "There are imaginary modes at 1 of the 3 wavevectors that were calculated. The lowest calculated mode is 13i cm⁻¹ at Γ. It has 100% of its kinetic energy on Ir. Ir moves furthest. So in r²SCAN the crystal would distort at 0 K, but that functional can invent such a mode in a magnetic metal. In our test it gave a stable ferromagnet (hcp Co) a mode of about 250i cm⁻¹ in two codes, where PBEsol has a real one at 266 cm⁻¹.", "The remaining notes are on the crystal's structure and ground state.", "The magnetic order is undecided, since the lowest states are too close to rank with confidence. DFT often gives a metal weak moments that the real one lacks, so this one's may not be real."]}, "run_times": {"this_property": ["Our DFT code, r²SCAN single point, 2 runs (6 atoms, spin-polarised): 53 s (10×10×10 k-mesh) and 4.1 min (14×14×14 k-mesh) on 4 vCPUs.", "Our DFT code, r²SCAN single point, 3 runs (spin-polarised): from 10 min (6 atoms, 10×10×10 k-mesh) to 19 min (12 atoms, 500 k-points) on 32 vCPUs, summing to 41 min.", "Our DFT code, r²SCAN single point, 6 runs (spin-polarised): from 14 min (6 atoms, 14×14×14 k-mesh) to 26 min (12 atoms, 500 k-points) on 16 vCPUs (Intel Xeon), summing to 1.9 h.", "Our DFT code, r²SCAN single point, with its SCF unconverged, 3 runs (spin-polarised): from 30 min to 34 min (both of those: 6 atoms, 14×14×14 k-mesh) on 16 vCPUs (Intel Xeon), summing to 97 min.", "phonopy, phonon spectrum and thermal properties from given force constants (6 atoms): 1 s on 4 vCPUs (Intel Xeon).", "phonopy, phonon density of states from given force constants (6 atoms): 1 s on 4 vCPUs (Intel Xeon).", "Together these used 79 vCPU-hours."]}}